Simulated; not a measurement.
{"formula": "AgPbPuCl6", "space_group": "P4_2nm", "property": "magnetic ground state among collinear orders", "method": {"name": "r²SCAN+rVV10", "program": "dft", "known_error": "On compounds of Ce, Yb and the actinides in our tests, it told rightly whether a magnet has a net moment or is an antiferromagnet in 29 of 41, and gave moments to 30 of 43 that have no magnetic order."}, "notes": ["The moments are spins alone, and a site's is that within a sphere whose radius is about 0.4 of its atom's shortest bond.", "The values with spin–orbit coupling rest on a further run, with no atom moved and the spins started along c. All the others leave it out. A small change in an actinide's spin doesn't show that the coupling matters little.", "A partly filled 5f shell has several states in r²SCAN, and a calculation can end in one that is up to 0.1 eV per atom above the lowest, with another gap and another ranking of the magnetic orders.", "The moments on plutonium are the spins alone, without the orbital moment, which opposes the spin and is usually as large or larger. The real moments on plutonium, and their order, may be quite different, or they may vanish. With five 5f electrons plutonium's real moment is about 1 μB at most, and with six it is zero, so a larger spin here doesn't mean a larger real moment.", "r²SCAN puts the filled 5f levels of plutonium too high and the empty ones too low, so the real gap may be much wider than r²SCAN's, as it was by 1.5 to 2 eV in our tests of three dioxides.", "With spin–orbit coupling a gap in r²SCAN+rVV10 is usually too narrow, so it needn't be nearer the real one than the gap without."], "caution": "Some of these results are doubtful; see the notes after them.", "structure": {"cell": {"a": 6.456, "c": 12.741}, "sites": [["Ag", "2a", 0, 0, 0], ["Pb", "2a", 0, 0, 0.3326], ["Pu", "2a", 0, 0, 0.665], ["Cl", "4c", 0.1881, 0.1881, 0.833], ["Cl", "4c", 0.2012, 0.2012, 0.5065], ["Cl", "4c", 0.203, 0.203, 0.1583]], "relaxed_in": "r²SCAN+rVV10", "starting_structure": "a calculated one from the Alexandria database"}, "values": {"magnetic_order": "ferromagnetic", "kind_of_order_is_decided_in_this_method": false, "net_moment_μB_per_formula_unit": 5.0, "magnetisation_T": 0.22, "site_moments_μB": {"Pu": 4.71}, "with_spin_orbit": {"sizes_of_spin_moments_μB": {"Pu": 4.55}, "net_spin_moment_μB_per_formula_unit": 4.85}, "without_it_on_the_same_k_points": {"sizes_of_spin_moments_μB": {"Pu": 4.71}, "net_spin_moment_μB_per_formula_unit": 5.0}, "list_of_orders": [{"order": "parallel spins", "energy_meV_per_magnetic_atom": 0}, {"order": "spins opposed in half of the Pu–Pu pairs at 6.46 Å and half at 7.84 Å", "energy_meV_per_magnetic_atom": 0.1}, {"order": "spins opposed in none of the Pu–Pu pairs at 6.46 Å and half at 7.84 Å", "energy_meV_per_magnetic_atom": 0.1}, {"order": "spins opposed in none of the Pu–Pu pairs at 6.46 Å and all at 7.84 Å", "energy_meV_per_magnetic_atom": 0.2}, {"order": "spins opposed in all of the Pu–Pu pairs at 6.46 Å and none at 7.84 Å", "energy_meV_per_magnetic_atom": 0.4}]}, "ground_state": {"method": "r²SCAN+rVV10", "program": "dft", "energy_above_hull_meV_per_atom": 74}, "notes_on_the_results": {"notes": ["By their coarse meshes of k-points, the list's energies can be several meV off.", "The lowest orders that were compared lie within 1 meV per magnetic atom of each other, so in this method the crystal would order only below about 10 K, if at all, unless other pairs of spins couple more strongly.", "The magnetic order is undecided, since the lowest states are too close to rank with confidence. One of them has opposed spins and no net moment, and the values are for another.", "This is the lowest state found from seven collinear starts. The list's distances and energies, per Pu, are from rougher runs with fewer k-points, on the structure relaxed from parallel spins. With the full k-points, and relaxed only where that promised a gain, the best other state lies within 0.1 meV per Pu of it. The list leaves out further states, from +0.5 up.", "A run with spin–orbit coupling can settle in several states, so it was started both afresh and from the saved density of a run without the coupling. The start from the density gives the values with the coupling, since it ended 23 meV per Pu atom below the fresh start, which had a gap of 0.89 eV. These starts can't rule out a still lower state. Each run that read the density was on the DFT code, and its time includes a repeat of the run that saved it."]}}